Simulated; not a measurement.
{"material": "amorphous Al₂SiO₅", "defect": "Co in place of Al", "method": "These results are calculated by density functional theory, in the hybrid HSE06 unless a key names another functional. The film is modelled by 6 periodic cells, with no surface, which were chosen from 8 for a low energy, a wide gap and few dangling bonds. First the learned potential PET-MAD-S 1.6 quenched them from the melt at about 70 K/ps, with springs to keep hot anions from pairing. r²SCAN then aged each by keeping whichever of over 100 local disturbances lowered it, and r²SCAN+rVV10 relaxed it to zero stress. Plain r²SCAN then relaxed its atoms once more. Each site is a random Al atom of a cell. The film only relaxes about the defect, and isn't melted or annealed with it, so an impurity that was there during growth may be bonded otherwise. Our plane-wave PAW DFT code relaxed each charge at fixed volume and spin, first in r²SCAN (500 eV) from distorted starts and from the neighbouring charges' structures, and then in HSE06 (450 eV) from the best of those, at the k-point (¼, ¼, ¼), with Γ too for the band edges. Spin–orbit coupling and zero-point motion are left out. Charged cells have Kumagai and Oba's correction, and vertical levels that of Gake et al., both in our own code, with the film's dielectric constants from perturbation theory in r²SCAN, at Γ in one to three of its cells.", "known_error": "In our tests, mostly on vacancies, H and main-group guests in oxides and nitrides, a site's thermodynamic level in HSE06 moved by 0.05 eV in VASP at the same structures (root mean square), by 0.2 in a cell four times as large, and by 0.2 with 60% more starts, which moved a mean of six sites by 0.1. Most hardly moved, and a few by 1 eV or more. Those starts moved HSE06's vertical levels by 0.4 eV, and formation energies in both HSE06 and r²SCAN by 0.2, apart from two sites in Si₃N₄. Where we compared them, HSE06's gaps of such cells lay from about 1.5 eV under measured ones (SiO₂ and AlN) to about 1 over (Nb₂O₅), so whether a level near an edge is in a real film's gap isn't settled.", "check_against_measurements": "In HSE06, eleven vertical levels in amorphous oxides were 0.9 eV from measured absorption, photoemission and detrapping energies (root mean square), which misses our bar of 0.6, though an absorption also has the attraction that these leave out. The error in a change was 1.2 eV, against 2.1 for predicting none. HSE06's thermodynamic levels in two silicate glasses failed against redox potentials in melts: under 80% of pairs were in order, and changes were worse than predicting none. A melt compensates each charge and these cells don't, and the errors follow the defect's charge, by about 1 eV for each unit.", "warnings": ["Some of these results are doubtful; see the notes after them."], "definitions": "A level is the Fermi level at which two relaxed charges are equal in energy, whatever barrier lies between them. A vertical level keeps the atoms of its first charge, and has no attraction between electron and hole. Each method's edges are its own highest filled and lowest empty levels of the same cell with nothing added. They can be tail states, and they and the film's own traps can lie on the miscoordinated atoms that a fast quench leaves. U is the level at which a charge gains an electron less that at which it loses one. It is given only at sites where every carrier is on or beside the defect, and the spin on the Co changes in both steps with no bond between anions made or broken, so its mean needn't be the difference of the mean levels. A carrier counts as spread if under about half of it lies in a sphere of 15 atoms' volume. So small a cell can't hold a shallow, hydrogen-like state. A state with no unpaired electron is spin-restricted. Each method has its own state of each charge, which is the lowest that it found, except that one with a spread carrier has to be 0.7 eV lower to count, and one with a carrier trapped elsewhere 0.5 eV. Charges that weren't tried can be lower, as the film itself can trap further carriers. A bond is any contact within 0.45 Å of the covalent radii's sum that no third atom bridges at over 80°. Formation energies have the Fermi level at the method's own valence edge, and exchange atoms with fcc Co and fcc Al. They leave out what the glass itself gained, where undoing the defect shows a gain. If the Co held all the change, its formal valence would be the charge plus 3. An atom's spin or share is that in its Voronoi cell.", "charges_tried": ["+1", "0", "−1", "−2"], "site": "2 of 6", "place_angstrom": [3.5, 9.99, 9.4], "bonds_of_the_Al_that_was_there_in_r2scan": "O at 1.72, O at 1.75, O at 1.78, O at 1.87 Å", "the_host_cells_atoms_by_number_of_bonds_in_r2scan": {"Al": {"4": 16, "5": 11, "6": 1}, "O": {"2": 30, "3": 38, "4": 2}, "Si": {"4": 13, "5": 1}}, "structure_before_relaxing_made_from_the_r2scan_host": {"lattice_angstrom": [[11.079, -0.088, 0.298], [-0.092, 10.997, 0.283], [0.301, 0.283, 11.0]], "positions_angstrom": {"Al1": [8.32, 9.48, 2.45], "Al2": [10.05, 2.22, 4.57], "Al3": [3.9, 4.94, 5.6], "Al4": [10.62, 6.99, 7.63], "Al5": [1.14, 9.15, 8.44], "Al6": [11.02, 3.93, 8.86], "Al7": [6.73, 7.76, 1.26], "Al8": [7.45, 3.25, 11.13], "Al9": [9.58, 10.1, 8.43], "Al10": [2.56, 9.08, 6.22], "Al11": [9.04, 7.84, 9.87], "Al12": [9.25, 2.22, 7.67], "Al13": [9.83, 6.77, 1.88], "Al14": [8.51, 3.86, 2.86], "Al15": [9.54, 1.32, 1.43], "Al16": [9.08, 5.54, 4.96], "Al17": [2.67, 10.23, 3.21], "Al18": [0.98, 4.23, 3.86], "Al19": [1.66, 1.98, 1.41], "Al20": [7.14, 1.62, 5.82], "Al21": [6.53, 9.28, 9.59], "Al22": [8.64, 0.31, 10.36], "Al23": [6.57, 4.61, 5.22], "Al24": [4.54, 7.04, 9.1], "Al25": [0.09, 7.11, 4.33], "Al26": [6.05, 2.32, 2.96], "Al27": [8.04, 5.15, 8.1], "O28": [1.95, 9.27, 10.18], "O29": [0.46, 5.68, 8.0], "O30": [9.19, 2.15, 3.0], "O31": [6.58, 2.79, 4.61], "O32": [3.12, 4.11, 4.31], "O33": [7.68, 5.02, 3.88], "O34": [10.85, 0.31, 4.79], "O35": [7.87, 5.13, 6.3], "O36": [8.77, 2.04, 11.02], "O37": [8.8, 9.84, 4.04], "O38": [9.01, 0.75, 8.56], "O39": [4.33, 9.93, 3.52], "O40": [2.69, 5.3, 6.7], "O41": [7.09, 3.27, 1.89], "O42": [9.29, 3.86, 8.23], "O43": [2.78, 7.23, 0.8], "O44": [4.39, 2.6, 2.6], "O45": [6.68, 2.18, 7.42], "O46": [2.12, 1.47, 8.75], "O47": [9.19, 9.67, 6.52], "O48": [2.08, 0.93, 2.95], "O49": [10.76, 4.17, 10.54], "O50": [5.41, 6.93, 7.6], "O51": [6.47, 0.67, 2.85], "O52": [2.1, 10.29, 4.94], "O53": [2.97, 2.56, 10.99], "O54": [4.42, 0.45, 9.49], "O55": [5.19, 3.97, 6.36], "O56": [4.92, 6.14, 10.51], "O57": [1.19, 8.13, 6.9], "O58": [0.13, 1.49, 0.96], "O59": [1.9, 1.23, 6.1], "O60": [2.02, 9.55, 1.78], "O61": [4.74, 0.02, 0.97], "O62": [0.26, 10.78, 8.01], "O63": [2.81, 6.72, 8.91], "O64": [0.75, 2.51, 4.41], "O65": [9.88, 6.75, 10.98], "O66": [11.14, 8.75, 4.73], "O67": [10.19, 6.49, 6.04], "O68": [4.82, 8.81, 9.49], "O69": [8.16, 4.76, 10.61], "O70": [8.91, 10.67, 1.36], "O71": [9.78, 6.63, 3.64], "O72": [10.52, 8.4, 8.78], "O73": [4.28, 3.05, 8.61], "O74": [5.27, 7.12, 1.75], "O75": [6.09, 2.35, 10.58], "O76": [10.08, 4.07, 4.4], "O77": [3.99, 8.23, 5.79], "O78": [9.46, 4.86, 1.74], "O79": [6.57, 9.38, 2.09], "O80": [3.86, 5.07, 1.9], "O81": [1.8, 3.55, 2.3], "O82": [0.22, 7.73, 1.23], "O83": [6.73, 8.28, 5.76], "O84": [7.4, 9.39, 8.09], "O85": [1.94, 4.03, 8.9], "O86": [8.38, 7.82, 1.85], "O87": [5.28, 6.05, 5.12], "O88": [7.28, 7.98, 10.51], "O89": [6.83, 10.92, 5.97], "O90": [6.76, 10.86, 10.44], "O91": [8.91, 6.65, 8.48], "O92": [9.09, 9.67, 10.1], "O93": [6.51, 4.49, 8.61], "O94": [1.26, 5.91, 4.01], "O95": [2.74, 9.84, 7.84], "O96": [8.93, 1.95, 5.95], "O97": [11.11, 2.34, 7.89], "Si98": [5.34, 7.43, 6.08], "Si99": [1.15, 1.21, 7.51], "Si100": [1.43, 0.9, 4.54], "Si101": [9.64, 5.13, 11.1], "Si102": [5.55, 0.85, 10.54], "Si103": [7.43, 9.55, 6.48], "Si104": [10.03, 9.82, 5.03], "Si105": [1.62, 8.35, 0.8], "Si106": [2.1, 5.53, 8.14], "Si107": [5.66, 3.39, 7.85], "Si108": [2.92, 2.74, 9.41], "Si109": [3.39, 3.83, 2.73], "Si110": [5.46, 10.49, 2.56], "Si111": [4.12, 6.33, 0.95], "Co112": [3.5, 9.99, 9.4]}}, "gap_in_hse06_ev": 5.74, "gap_in_r2scan_ev": 4.62, "levels": [{"charges": "+1/0", "above_valence_edge_in_hse06_ev": 1.01, "below_conduction_edge_in_hse06_ev": 4.73, "above_valence_edge_in_r2scan_ev": 0.35, "notes_on_hse06": ["Here a carrier lies mainly on the film's atoms beyond the defect's first neighbours at charge +1, in a trap that the film has anyway or that the defect made."]}, {"charges": "0/−1", "above_valence_edge_in_hse06_ev": 1.97, "below_conduction_edge_in_hse06_ev": 3.77, "above_valence_edge_in_r2scan_ev": 1.52}, {"charges": "−1/−2", "above_valence_edge_in_hse06_ev": 5.42, "below_conduction_edge_in_hse06_ev": 0.33, "above_valence_edge_in_r2scan_ev": 4.32}], "vertical_levels": [{"from_charge": "0", "to_charge": "−1", "above_valence_edge_in_hse06_ev": 3.28, "below_conduction_edge_in_hse06_ev": 2.46}, {"from_charge": "−1", "to_charge": "0", "above_valence_edge_in_hse06_ev": 0.41, "below_conduction_edge_in_hse06_ev": 5.33}, {"from_charge": "−1", "to_charge": "−2", "above_valence_edge_in_hse06_ev": 6.9, "below_conduction_edge_in_hse06_ev": -1.16, "notes_on_hse06": ["Here it lies within the conduction band."]}, {"from_charge": "−2", "to_charge": "−1", "above_valence_edge_in_hse06_ev": 3.91, "below_conduction_edge_in_hse06_ev": 1.84}], "u_by_charge_in_hse06_ev": {"−1": 3.44}, "states_in_hse06": [{"charge": "+1", "unpaired_electrons": 5, "carriers": "some trapped elsewhere in the film", "lowest_of_the_charges_tried_at_fermi_levels": "below 1.01 eV", "formation_energy_in_r2scan_ev": 5.39, "correction_included_in_hse06_ev": 0.27, "bonds_of_the_added_Co": "O at 1.74, O at 1.88, O at 1.97, O at 1.99 Å", "atoms_with_most_spin": [{"atom": "Co112", "spin": 3.21}, {"atom": "O94", "spin": 0.57, "from_the_added_atom_angstrom": 7.2, "bonds": "Al at 1.77, Al at 1.79 Å"}, {"atom": "O71", "spin": 0.41, "from_the_added_atom_angstrom": 7.3, "bonds": "Al at 1.80, Al at 1.88, Al at 1.90 Å"}, {"atom": "O54", "spin": 0.3, "from_the_added_atom_angstrom": 1.7, "bonds": "Si at 1.62, Co at 1.74 Å"}], "other_minima": [{"uncorrected_energy_over_this_in_hse06_ev": 0.0, "unpaired_electrons": 3}, {"uncorrected_energy_over_this_in_hse06_ev": 0.57, "unpaired_electrons": 1}, {"uncorrected_energy_over_this_in_hse06_ev": 0.67, "unpaired_electrons": 1}], "unpaired_electrons_tried_in_either_method": [1, 3, 5], "starts": {"HSE06": 6, "r²SCAN": 28}, "largest_force_ev_per_angstrom": 0.021, "relaxed_positions_of_atoms_that_moved_over_0.15_angstrom": {"Al5": [1.53, 8.39, 8.99], "Al6": [10.83, 3.87, 8.81], "Al7": [6.94, 7.67, 1.29], "Al9": [9.66, 10.42, 8.24], "Al10": [2.37, 8.95, 6.19], "Al11": [9.23, 7.89, 9.83], "Al12": [8.69, 2.32, 7.63], "Al13": [10.0, 6.73, 1.92], "Al20": [7.06, 1.64, 5.69], "Al24": [4.43, 7.16, 9.09], "Al25": [0.15, 7.27, 4.71], "O28": [2.08, 9.22, 10.44], "O29": [0.48, 5.5, 7.9], "O32": [2.96, 4.3, 4.3], "O37": [8.63, 10.11, 4.06], "O38": [8.96, 0.89, 8.56], "O40": [2.87, 5.31, 6.88], "O43": [3.17, 7.49, 1.11], "O45": [6.82, 2.31, 7.38], "O47": [9.05, 9.78, 6.53], "O50": [5.23, 6.99, 7.57], "O51": [6.4, 0.68, 2.71], "O53": [3.05, 2.4, 11.01], "O54": [4.67, 0.51, 9.31], "O56": [4.74, 6.16, 10.43], "O57": [1.06, 7.74, 6.27], "O59": [2.04, 1.31, 6.07], "O60": [1.84, 9.53, 2.03], "O61": [4.75, -0.11, 0.84], "O62": [0.23, 10.94, 7.72], "O63": [2.55, 6.86, 8.93], "O66": [10.85, 8.82, 4.61], "O67": [10.03, 6.44, 6.09], "O71": [10.08, 6.5, 3.69], "O72": [10.95, 8.04, 8.94], "O74": [5.65, 6.69, 1.67], "O77": [3.86, 8.23, 5.7], "O82": [0.48, 7.43, 1.19], "O84": [7.18, 9.43, 8.07], "O85": [2.13, 4.08, 9.11], "O86": [8.55, 7.82, 2.04], "O88": [7.49, 8.09, 10.55], "O89": [6.64, 10.97, 5.98], "O92": [9.31, 9.71, 9.81], "O94": [1.02, 5.91, 3.93], "O95": [2.54, 9.41, 7.93], "O97": [11.25, 2.48, 7.87], "Si103": [7.26, 9.61, 6.51], "Si104": [9.87, 9.95, 5.03], "Si105": [1.79, 8.31, 1.02], "Co112": [3.44, 10.21, 9.36]}}, {"charge": "0", "unpaired_electrons": 4, "carriers": "on or beside the defect", "lowest_of_the_charges_tried_at_fermi_levels": "above 1.01 eV and below 1.97 eV", "formation_energy_in_r2scan_ev": 5.74, "bonds_of_the_added_Co": "O at 1.76, O at 1.80, O at 1.92, O at 2.03 Å", "atoms_with_most_spin": [{"atom": "Co112", "spin": 3.2}, {"atom": "O54", "spin": 0.26, "from_the_added_atom_angstrom": 1.8, "bonds": "Si at 1.60, Co at 1.76 Å"}, {"atom": "O95", "spin": 0.22, "from_the_added_atom_angstrom": 1.8, "bonds": "Al at 1.80, Co at 1.80, Al at 1.85 Å"}, {"atom": "O68", "spin": 0.13, "from_the_added_atom_angstrom": 1.9, "bonds": "Al at 1.75, Al at 1.83, Co at 1.92 Å"}], "unpaired_electrons_tried_in_either_method": [0, 2, 4], "starts": {"HSE06": 1, "r²SCAN": 20}, "largest_force_ev_per_angstrom": 0.036, "relaxed_positions_of_atoms_that_moved_over_0.15_angstrom": {"O54": [4.54, 0.56, 9.41], "Co112": [3.45, 10.15, 9.39]}}, {"charge": "−1", "unpaired_electrons": 3, "carriers": "on or beside the defect", "lowest_of_the_charges_tried_at_fermi_levels": "above 1.97 eV and below 5.42 eV", "formation_energy_in_r2scan_ev": 7.26, "correction_included_in_hse06_ev": 0.13, "bonds_of_the_added_Co": "O at 1.87, O at 1.95, O at 1.98, O at 2.13 Å", "atoms_with_most_spin": [{"atom": "Co112", "spin": 2.74}], "unpaired_electrons_tried_in_either_method": [1, 3], "starts": {"HSE06": 1, "r²SCAN": 18}, "largest_force_ev_per_angstrom": 0.015, "relaxed_positions_of_atoms_that_moved_over_0.15_angstrom": {"Al5": [1.0, 9.39, 8.79], "Al10": [2.37, 8.89, 6.17], "Al12": [9.09, 2.27, 7.68], "Al18": [0.82, 4.18, 3.78], "Al25": [0.18, 7.1, 4.6], "O28": [1.74, 9.36, 10.36], "O32": [3.33, 4.09, 4.28], "O37": [8.65, 9.97, 4.05], "O43": [2.98, 7.5, 0.8], "O44": [4.42, 2.72, 2.41], "O45": [6.81, 2.31, 7.44], "O54": [4.59, 0.64, 9.3], "O57": [1.04, 7.73, 6.22], "O60": [1.87, 9.59, 1.91], "O62": [0.16, 10.87, 8.1], "O66": [10.96, 8.75, 4.54], "O67": [10.06, 6.35, 6.1], "O72": [10.65, 8.37, 8.65], "O74": [5.43, 6.93, 1.75], "O80": [3.61, 5.2, 1.84], "O82": [0.35, 7.54, 1.31], "O92": [9.26, 9.68, 10.05], "O94": [1.21, 5.79, 4.1], "O95": [2.41, 9.53, 7.8]}}, {"charge": "−2", "unpaired_electrons": 2, "carriers": "on or beside the defect", "lowest_of_the_charges_tried_at_fermi_levels": "above 5.42 eV", "formation_energy_in_r2scan_ev": 11.58, "correction_included_in_hse06_ev": 0.76, "bonds_of_the_added_Co": "O at 1.93, O at 1.95, O at 2.10 Å", "atoms_with_most_spin": [{"atom": "Co112", "spin": 1.95}], "unpaired_electrons_tried_in_either_method": [0, 2, 4], "starts": {"HSE06": 1, "r²SCAN": 22}, "largest_force_ev_per_angstrom": 0.018, "relaxed_positions_of_atoms_that_moved_over_0.15_angstrom": {"Al4": [10.74, 6.91, 7.59], "Al5": [1.08, 9.34, 8.83], "Al10": [2.35, 8.83, 6.12], "Al13": [9.86, 6.75, 2.07], "Al18": [0.8, 4.16, 3.77], "Al24": [4.44, 7.23, 9.05], "Al25": [0.14, 7.08, 4.61], "O28": [1.41, 9.15, 10.47], "O32": [3.4, 4.21, 4.22], "O37": [8.65, 9.98, 4.02], "O43": [2.92, 7.43, 0.82], "O50": [5.28, 6.95, 7.54], "O54": [4.39, 1.05, 9.46], "O56": [4.98, 6.34, 10.43], "O57": [1.03, 7.68, 6.18], "O60": [1.84, 9.52, 1.91], "O66": [10.94, 8.73, 4.54], "O67": [10.08, 6.28, 6.14], "O68": [4.89, 8.92, 9.36], "O71": [9.77, 6.59, 3.81], "O72": [10.65, 8.4, 8.61], "O73": [4.32, 3.34, 8.64], "O74": [5.39, 6.91, 1.79], "O75": [6.2, 2.42, 10.69], "O76": [9.98, 3.97, 4.32], "O77": [3.91, 8.21, 5.65], "O80": [3.68, 5.05, 1.64], "O82": [0.37, 7.4, 1.53], "O92": [9.23, 9.69, 10.05], "O94": [1.17, 5.77, 4.09], "O95": [2.44, 9.38, 7.76], "Si105": [1.54, 8.29, 0.92], "Si106": [2.17, 5.38, 8.2], "Si107": [5.72, 3.53, 7.88], "Si108": [3.19, 2.48, 9.44], "Co112": [3.68, 10.52, 8.74]}}], "notes_on_the_results": {"warnings": ["HSE06 often shares a hole between two O in silica, as at five of our six sites of Al there, where spin resonance finds it on one."]}}